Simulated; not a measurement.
{"formula": "Mg6ZnIn3", "space_group": "P2_1/m", "property": "relaxed structure and formation energy", "method": {"name": "r²SCAN", "program": "dft", "known_error": "On alloys and other crystals with few anions or none in our tests, it missed measured formation enthalpies by 0.05 eV per atom and volumes by 1.5% on average. Its competing phases and elements may have used any of our builds. Put on one zero, their energies agreed within 0.13 meV per atom in nine of ten, but about one magnetic run in fifty ended in another state."}, "notes": ["A learned potential took the relaxation's first steps, and DFT finished it. No distortion of lower symmetry was looked for, except any that an order of spins or orbitals brings, so the crystal may be unstable against one.", "The hull is built from a list of measured and predicted phases of these elements, in the same method. Most of those were relaxed by a learned potential and then loosely by DFT, which in a few left the potential's cell as it was.", "The states at the Fermi level are averaged over about 0.1 eV.", "A label such as Mg1 counts that element's sites, in the structure's order.", "The formation energy is relative to hcp Mg, hcp Zn and tetragonal In.", "Our list of phases has no other structure of this formula, so none was compared."], "values": {"formation_energy_eV_per_atom": -0.087, "energy_above_hull_meV_per_atom": 49, "cohesive_energy_eV_per_atom": 1.98, "band_gap_eV": 0.0, "states_at_fermi_level_per_eV_per_atom": 0.37, "unenhanced_sommerfeld_coefficient_mJ_per_K2_per_mol_of_atoms": 0.87, "density_g_per_cm3": 4.28, "volume_Å3_per_atom": 21.55, "magnetic_order": "none", "dimensions_of_bonding": 3, "is_polar": false, "nearest_neighbours_Å": {"Mg–Zn": 2.88, "Mg–In": 2.99}, "neighbours": {"Mg1": "7 In at 3.09 to 3.16 Å and 5 Mg at 3.12 to 3.27 Å [anticuboctahedron]", "Mg2 and Mg5": "3 Zn at 2.88 to 3.02 Å, 4 In at 2.99 to 3.27 Å and 5 Mg at 3.00 to 3.41 Å [anticuboctahedron]", "Mg3": "4 In (1 at 3.05, 1 at 3.15 and 2 at 3.16 Å) and 8 Mg at 3.12 to 3.25 Å [anticuboctahedron]", "Mg4": "1 Zn at 2.88 Å, 4 In (1 at 3.02, 2 at 3.11 and 1 at 3.20 Å) and 7 Mg at 3.12 to 3.20 Å [anticuboctahedron]", "Mg6": "1 Zn at 2.92 Å, 5 In at 2.99 to 3.16 Å and 6 Mg at 3.12 to 3.41 Å [anticuboctahedron]", "Zn": "8 Mg at 2.88 to 3.02 Å, 2 Zn at 3.23 Å and 2 In at 3.26 and 3.30 Å [anticuboctahedron]", "In1": "8 Mg at 2.99 to 3.15 Å, 3 In (2 at 3.21 and 1 at 3.23 Å) and 1 Zn at 3.26 Å [anticuboctahedron]", "In2": "11 Mg at 3.05 to 3.27 Å and 1 In at 3.23 Å [anticuboctahedron]", "In3": "9 Mg at 2.99 to 3.18 Å, 2 In at 3.21 Å and 1 Zn at 3.30 Å [anticuboctahedron]"}, "lowest_mixture_of_other_formulas": [{"formula": "Mg2In", "space_group": "P-62m", "share_of_atoms": 0.75, "formation_energy_eV_per_atom": -0.13, "structure_is_from": "the Materials Project"}, {"formula": "MgZn2", "space_group": "P6_3/mmc", "share_of_atoms": 0.15, "formation_energy_eV_per_atom": -0.165, "structure_is_from": "the Materials Project"}, {"formula": "MgIn", "space_group": "P4/mmm", "share_of_atoms": 0.1, "formation_energy_eV_per_atom": -0.136, "structure_is_from": "the Materials Project"}], "energy_above_that_mixture_meV_per_atom": 49}, "structure": {"cell": {"a": 8.321, "b": 5.116, "c": 10.994, "beta": 112.94}, "sites": [["Mg", "2e", 0.0353, 0.25, 0.4291], ["Mg", "2e", 0.2585, 0.25, 0.0237], ["Mg", "2e", 0.3422, 0.25, 0.333], ["Mg", "2e", 0.429, 0.25, 0.6425], ["Mg", "2e", 0.6362, 0.25, 0.2072], ["Mg", "2e", 0.8221, 0.25, 0.8323], ["Zn", "2e", 0.5379, 0.25, 0.9254], ["In", "2e", 0.1265, 0.25, 0.7293], ["In", "2e", 0.7242, 0.25, 0.5239], ["In", "2e", 0.953, 0.25, 0.1267]], "relaxed_in": "r²SCAN", "before_relaxation": {"source": "a calculated one from the Alexandria database", "space_group": "P2_1/m", "cell": {"a": 8.383, "b": 5.079, "c": 11.17, "beta": 111.04}, "sites": [["Mg", "2e", 0.0373, 0.25, 0.4285], ["Mg", "2e", 0.2606, 0.25, 0.0221], ["Mg", "2e", 0.3438, 0.25, 0.331], ["Mg", "2e", 0.4289, 0.25, 0.6409], ["Mg", "2e", 0.6339, 0.25, 0.2039], ["Mg", "2e", 0.8163, 0.25, 0.8291], ["Zn", "2e", 0.5359, 0.25, 0.9234], ["In", "2e", 0.1263, 0.25, 0.7277], ["In", "2e", 0.7215, 0.25, 0.5228], ["In", "2e", 0.9561, 0.25, 0.1227]]}}, "notes_on_the_results": {"notes": ["No moments survive from a start with parallel spins."]}, "run_times": {"relaxation_and_ground_state": ["The learned potential PET-MAD, first guess at the structure, which DFT may not use (20 atoms): 16 s on 4 vCPUs (AMD EPYC).", "r²SCAN single point (20 atoms, 24 k-points, spin-polarised): 21 s on 4 vCPUs (AMD EPYC).", "r²SCAN single point, 3 runs (20 atoms): from 6 s (96 k-points, light settings) to 12 s (200 k-points) on 16 vCPUs (AMD EPYC), summing to 27 s.", "r²SCAN relaxation, 2 runs (20 atoms): 14 s (96 k-points, 6 steps) and 32 s (200 k-points, 7 steps) on 16 vCPUs (AMD EPYC).", "r²SCAN single point with band energies (20 atoms, 120 k-points, bands at 167 k-points): 42 s on 16 vCPUs (Intel Xeon).", "Together these used 33 vCPU-minutes."]}}